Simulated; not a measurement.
{"formula": "CaHPO4", "space_group": "P1", "property": "Seebeck coefficient against doping and temperature", "of": {"carriers": "electrons"}, "method": {"name": "Boltzmann equation at a constant relaxation time, on HSE06's bands with spin–orbit coupling, as our own script fitted them to its levels and r²SCAN's", "program": "The DFT code and BoltzTraP2 26.3.1", "known_error": "In our only tests with gaps over 1 eV in r²SCAN, on three oxides and TiCoSb, whose gaps reach 2.2 eV, it fell short of all 14 measured coefficients, typically by a third."}, "notes": ["BoltzTraP2 interpolated the bands from 153 k-points that symmetry leaves distinct, and misses further points near the edges by about 1 meV.", "Each mass is that of one parabolic band with as many electrons and the same conductivity or Seebeck coefficient.", "The values without an axis are for grains of all orientations side by side. In so low a symmetry the axes are the conductivity's principal ones, which are found anew at each doping and temperature.", "While one sign of carrier conducts, the coefficient depends on how the relaxation time changes with energy, and not on its length. The second set of values has scattering in proportion to the density of states, which in doped crystals missed measurements by more, nearly always falling short, and sometimes had the wrong sign.", "The highest power factor is sought among the dopings of 10¹⁷ to 10²¹ per cm³ that give the coefficient the carriers' own sign, and leave the Fermi level within 0.5 eV of the gap.", "Doping only moves the Fermi level in the static crystal's bands, which is crude at 10²¹ per cm³. Phonon drag and polarons are left out, and whether the crystal can be so doped or so heated isn't calculated.", "The remaining notes are on the crystal's structure and ground state.", "The gap in r²SCAN is typically 20 to 30% too narrow, by our tests."], "caution": "Some of these results are doubtful; see the notes after them.", "values": {"net_doping_per_cm3": [1e+18, 1e+19, 1e+20, 1e+21], "seebeck_coefficient_microvolt_per_K": {"300 K": [-407, -216, -71, null], "600 K": [-498, -302, -128, null], "900 K": [-552, -355, -170, null]}, "seebeck_coefficient_with_scattering_by_density_of_states_microvolt_per_K": {"300 K": [-356, -172, -46, null], "600 K": [-448, -254, -90, null], "900 K": [-501, -305, -126, null]}, "seebeck_coefficient_by_axis_microvolt_per_K": {"best conducting": {"300 K": [-407, -216, -71, null], "600 K": [-498, -302, -128, null], "900 K": [-552, -355, -170, null]}, "second": {"300 K": [-406, -216, -71, null], "600 K": [-498, -302, -128, null], "900 K": [-552, -355, -171, null]}, "third": {"300 K": [-407, -216, -71, null], "600 K": [-498, -303, -128, null], "900 K": [-552, -355, -171, null]}}, "conductivity_over_relaxation_time_1e18_per_ohm_m_s": {"300 K": [0.054, 0.54, 5.1, null], "600 K": [0.052, 0.52, 5.0, null], "900 K": [0.051, 0.51, 4.9, null]}, "conductivity_over_relaxation_time_by_axis_1e18_per_ohm_m_s": {"best conducting": {"300 K": [0.057, 0.56, 5.4, null], "600 K": [0.055, 0.55, 5.3, null], "900 K": [0.053, 0.53, 5.2, null]}, "second": {"300 K": [0.054, 0.54, 5.1, null], "600 K": [0.052, 0.52, 5.0, null], "900 K": [0.051, 0.51, 4.9, null]}, "third": {"300 K": [0.051, 0.51, 4.9, null], "600 K": [0.05, 0.5, 4.8, null], "900 K": [0.048, 0.48, 4.7, null]}}, "fermi_level_above_the_conduction_band_bottom_eV": {"300 K": [-0.06, 0.01, 0.15, null], "600 K": [-0.17, -0.04, 0.13, null], "900 K": [-0.3, -0.12, 0.1, null]}, "conductivity_mass_in_electron_masses": {"300 K": [0.52, 0.52, 0.55, null], "600 K": [0.54, 0.54, 0.56, null], "900 K": [0.56, 0.56, 0.57, null]}, "seebeck_mass_in_electron_masses": {"300 K": [0.51, 0.51, 0.52, null], "600 K": [0.52, 0.52, 0.53, null], "900 K": [0.52, 0.53, 0.53, null]}, "highest_power_factor_over_relaxation_time_1e10_W_per_m_K2_s": {"300 K": 3.0, "600 K": 8.3, "900 K": 15}, "doping_at_that_power_factor_per_cm3": {"300 K": 3e+19, "600 K": 9e+19, "900 K": 2e+20}, "seebeck_coefficient_at_that_power_factor_microvolt_per_K": {"300 K": -128, "600 K": -133, "900 K": -136}, "gap_of_these_bands_eV": 7.38}, "structure": {"cell": {"a": 6.63, "b": 6.913, "c": 7.003, "alpha": 75.92, "beta": 83.64, "gamma": 88.43}, "sites": [["Ca", "1a", 0, 0, 0], ["Ca", "1a", 0.1229, 0.4108, 0.5453], ["Ca", "1a", 0.395, 0.8995, 0.6055], ["Ca", "1a", 0.7236, 0.5485, 0.939], ["H", "1a", 0.3056, 0.2559, 0.218], ["H", "1a", 0.5622, 0.7005, 0.2961], ["H", "1a", 0.6759, 0.2366, 0.8138], ["H", "1a", 0.8261, 0.1736, 0.3173], ["P", "1a", 0.1833, 0.5012, 0.986], ["P", "1a", 0.5034, 0.9983, 0.0608], ["P", "1a", 0.6124, 0.4059, 0.4768], ["P", "1a", 0.9389, 0.9171, 0.5476], ["O", "1a", 0.0389, 0.6697, 0.0111], ["O", "1a", 0.0494, 0.0586, 0.6408], ["O", "1a", 0.0682, 0.3559, 0.9012], ["O", "1a", 0.0823, 0.7486, 0.5205], ["O", "1a", 0.2293, 0.3877, 0.2053], ["O", "1a", 0.3497, 0.9857, 0.9214], ["O", "1a", 0.3826, 0.5702, 0.8622], ["O", "1a", 0.4075, 0.0442, 0.252], ["O", "1a", 0.444, 0.2551, 0.5583], ["O", "1a", 0.5018, 0.6173, 0.4319], ["O", "1a", 0.6444, 0.816, 0.1], ["O", "1a", 0.6621, 0.177, 0.9615], ["O", "1a", 0.7299, 0.3813, 0.2838], ["O", "1a", 0.7374, 0.8486, 0.6676], ["O", "1a", 0.7601, 0.4045, 0.6313], ["O", "1a", 0.8982, 0.0382, 0.3293]], "relaxed_in": "r²SCAN", "starting_structure": "a calculated one from the Materials Project"}, "ground_state": {"method": "r²SCAN", "program": "dft", "energy_above_hull_meV_per_atom": 0, "magnetic_order": "none"}, "notes_on_the_results": {"notes": ["The bands are r²SCAN's, corrected by a fit to HSE06's own levels at 40 k-points. Near the edges the fit misses a point that is left out of it by about 1 meV, on average.", "The bands have a gap of 7.38 eV, against a gap of 6.22 eV in r²SCAN with spin–orbit coupling.", "Within 0.3 eV of their bottom, the conduction bands have minima at Γ (one valley).", "A null Seebeck coefficient at one doping is where the Fermi level would lie over 0.5 eV beyond the gap, which wasn't calculated.", "The remaining notes are on the crystal's structure and ground state.", "Learned potentials relaxed some other structures of this formula and put them higher, and DFT didn't calculate them, so one may still be lower."]}, "run_times": {"this_property": ["r²SCAN+SOC single point with band energies, 6 runs (28 atoms, 36 k-points): from 33 s (bands at 7 k-points) to 1.7 min (bands at 71 k-points) on 16 vCPUs (AMD EPYC), summing to 5.5 min.", "Gaussian-process model of a hybrid's correction to the bands, 3 runs: 1 to 2 s each on 4 vCPUs (AMD EPYC), summing to 4 s.", "HSE06+SOC single point with band energies, 3 runs (28 atoms, 18 k-points, light settings): from 84 s (bands at 9 k-points) to 2.4 min (bands at 12 k-points) on 32 vCPUs (AMD EPYC), summing to 5.6 min.", "BoltzTraP2, band interpolation and Boltzmann transport (28 atoms, 24 bands, 153 irreducible k-points): 10 s on 4 vCPUs (AMD EPYC).", "BoltzTraP2, band interpolation and search for valleys (28 atoms, 24 bands, 153 irreducible k-points): 4 s on 4 vCPUs (AMD EPYC).", "Together these used 4.5 vCPU-hours."]}}